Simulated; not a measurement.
{"material": "amorphous SiO₂/largely crystalline HfO₂ with an oxide layer of 75% Na and 25% Mo", "family": "dipole layers between amorphous silica and largely crystalline hafnia", "design": {"dopant": "Na", "codopant": "Mo", "share": 25}, "added_cations_1e14_per_cm2": {"Mo": 1.81, "Na": 5.44}, "method": "Learned potentials made this structure. NEP89 quenched the two films, and PET-MAD relaxed them, and then, with every mass set to 25 u, melted the middle of the stack at 5000 K, held it at 3200 K for 4.5 ps, cooled it to 1400 K in 9 ps and then to 100 K, and relaxed it. r²SCAN at 500 eV (PAW, Γ point, dipole correction) then relaxed it for up to 12 steps, towards 0.12 eV/Å. Atoms tagged 0 stayed where the potentials put them, and those tagged 2 moved as one body. The undoped stacks' and crystalline oxides' values were calculated beforehand in the DFT code, with the same PAW files. A threshold shift is the vacuum step of a blank, which is the same stack with a layer of HfO₂, less this stack's.", "check_against_measurements": "This method missed its check: for six elements, differences between mean shifts were 0.32 V off, where 0.25 was allowed and predicting no change gives 0.44. That supports a large change's direction, and not its size. The other quantities are unchecked. No measured shift was compared for Mo. No measured shift was compared for Na.", "limits": "There is no silicon channel, gate metal or fixed charge, and the layer was put at the interface by hand. The potentials have no explicit long-range electrostatics. PET-MAD's energies favour large dipoles more than r²SCAN's do, so it probably exaggerates differences between layers. The slab's free faces can set its gap. The melt's height is fixed by an assumed volume for each oxide, which the added thickness mostly repeats.", "note": "This is one small glass. Its step scatters from glass to glass by 0.6 to 1.2 V, depending on the layer, so only the mean of many is a prediction. A state's shares are as the DFT code divides it among the atoms, and another division would give other shares.", "zero_of_the_shifts": "The blank only adds HfO₂ to HfO₂, which should shift nothing, yet its vacuum step lies 0.26 ± 0.05 V from that of the stack with no layer, for an unknown cause. So the zero of these shifts is unsure by about that much, and those from the blank were mostly more negative than the measured ones.", "threshold_shift_of_all_cells_V": {"mean": -1.388, "standard_error": 0.07, "cells": 127, "mean_from_the_stack_with_no_layer": -1.122}, "r2SCAN": {"vacuum_step_hafnia_less_silica_eV": -1.179, "slab_gap_eV": 1.862, "highest_filled_state_shares": {"O": 0.94, "Si": 0.05, "Hf": 0.0, "Mo": 0.0, "Na": 0.01}, "lowest_empty_state_shares": {"O": 0.39, "Si": 0.0, "Hf": 0.05, "Mo": 0.55, "Na": 0.0}, "threshold_shift_V": -0.38, "largest_force_left_eV_per_angstrom": 0.106, "dopants": {"Mo": {"effective_coordination_number": 4.02, "oxygen_bond_angstrom": 1.804, "share_of_its_oxygens_on_Si": 0.0, "share_of_its_oxygens_on_Hf": 0.67}, "Na": {"effective_coordination_number": 3.53, "oxygen_bond_angstrom": 2.336, "share_of_its_oxygens_on_Si": 0.81, "share_of_its_oxygens_on_Hf": 0.14}}, "Si_O_Si_bridges": 44, "oxygens_on_one_Si": 8, "O_O_bonds": 0}, "structure_from_the_learned_potentials": {"cell_angstrom": [10.5, 10.5, 29.0], "elements": "O O Si O O O O Si Si O O Si O O O Si O O Si Si Si O O Si O O O Si O O Si Si O O O O O Si Si O O O Si Si O O Si O O Si O O O O O O O O O Si O Si Si O O O O Si Si O O Si O Hf O Hf O Hf Hf O O Hf Hf O O O O Hf O O O O O O O Hf O Hf O Hf O Hf O O Hf O O Hf O O O Hf O Hf O O O O O Hf O O O Hf O O O O Hf Hf O Hf Hf Hf O O O Hf O O O O O Hf O O O Mo O Na O O Na O Na Na Mo Na Na O O", "tags": "01110100010100111001001000001100110001001010111011101010000110101111011111221112112122221122211211111212211122222222111112111212122112122221122211111111111111111", "positions_angstrom": [[2.293, 9.936, 7.24], [7.644, 0.53, 10.249], [4.739, 5.817, 16.736], [3.07, 5.356, 10.721], [10.026, 10.475, 7.445], [6.68, 7.928, 13.058], [7.614, 9.796, 6.136], [3.198, 8.731, 6.645], [0.568, 2.601, 8.713], [4.144, 1.349, 12.594], [9.346, 1.275, 5.348], [3.878, 10.499, 11.694], [1.461, 1.271, 8.721], [9.196, 4.045, 5.48], [5.818, 3.304, 12.166], [6.948, 6.356, 9.753], [4.412, 6.487, 12.728], [6.15, 9.936, 8.292], [1.002, 10.329, 8.139], [7.291, 4.004, 11.815], [3.392, 6.002, 7.522], [3.493, 7.612, 7.798], [7.692, 4.866, 13.053], [0.441, 7.893, 5.845], [5.853, 1.203, 6.33], [0.282, 7.858, 7.487], [1.754, 5.787, 7.588], [6.083, 5.442, 6.787], [5.752, 7.243, 10.626], [4.872, 0.173, 10.369], [0.398, 6.431, 8.297], [9.341, 2.633, 6.269], [8.238, 7.225, 9.774], [3.74, 2.889, 10.504], [2.081, 8.043, 5.573], [0.166, 2.857, 7.171], [4.703, 9.292, 6.164], [3.027, 4.118, 9.723], [6.062, 10.117, 6.675], [10.09, 9.16, 5.264], [4.147, 6.242, 15.361], [6.029, 2.026, 8.791], [3.154, 5.565, 12.305], [9.2, 10.286, 6.04], [0.75, 9.531, 9.507], [1.493, 3.74, 9.361], [0.801, 9.956, 11.066], [9.614, 5.577, 7.701], [10.021, 0.475, 11.377], [4.282, 2.888, 12.052], [9.709, 2.317, 9.542], [6.267, 6.156, 8.23], [6.031, 4.83, 16.731], [4.55, 5.86, 6.32], [2.255, 0.071, 11.494], [10.116, 6.56, 5.333], [7.469, 5.895, 6.014], [5.995, 3.833, 6.791], [8.076, 2.392, 7.248], [6.191, 0.574, 9.491], [4.506, 9.152, 12.387], [9.087, 5.544, 6.125], [8.92, 1.526, 10.707], [3.85, 4.76, 8.491], [2.759, 8.022, 10.673], [0.426, 8.526, 11.796], [7.047, 4.84, 10.42], [1.438, 7.33, 11.122], [6.465, 2.39, 7.273], [8.274, 2.673, 11.616], [0.601, 6.568, 9.897], [5.4, 7.681, 12.167], [2.931, 4.701, 20.133], [8.233, 0.733, 19.652], [4.665, 0.557, 21.727], [8.157, 1.819, 23.306], [9.983, 9.12, 16.522], [1.298, 5.986, 19.517], [1.287, 0.531, 16.408], [6.403, 2.97, 23.734], [9.959, 6.997, 19.253], [4.669, 0.91, 19.552], [9.903, 4.404, 22.203], [8.329, 4.601, 18.153], [4.664, 5.807, 21.721], [9.91, 0.528, 23.68], [1.154, 0.562, 21.722], [4.659, 7.066, 23.303], [7.538, 10.116, 15.122], [3.771, 5.015, 17.82], [9.913, 8.22, 23.733], [8.16, 8.535, 21.919], [4.662, 8.534, 21.914], [6.514, 9.86, 20.08], [6.375, 7.162, 19.872], [4.658, 1.819, 23.306], [6.277, 4.617, 19.771], [4.566, 5.926, 19.622], [9.831, 1.139, 15.728], [6.616, 3.299, 18.038], [2.915, 9.92, 20.035], [1.155, 1.819, 23.304], [1.728, 6.36, 12.528], [1.154, 3.286, 21.913], [1.156, 7.07, 23.299], [6.497, 1.883, 19.683], [0.804, 1.955, 17.973], [9.935, 3.393, 18.62], [6.414, 0.528, 23.677], [4.657, 3.281, 21.911], [2.906, 5.777, 23.665], [9.91, 9.656, 22.206], [8.153, 5.812, 21.722], [2.906, 4.4, 22.2], [8.154, 3.285, 21.915], [1.148, 5.81, 21.719], [1.303, 7.329, 17.704], [4.735, 2.443, 18.05], [1.121, 4.496, 18.143], [6.396, 8.616, 18.484], [2.557, 9.466, 16.148], [2.907, 8.217, 23.731], [2.585, 1.994, 16.267], [2.768, 3.106, 17.919], [9.927, 4.726, 20.148], [6.408, 5.777, 23.679], [9.856, 9.976, 20.074], [6.407, 8.218, 23.736], [2.88, 8.813, 18.171], [6.413, 9.652, 22.208], [8.165, 0.561, 21.724], [1.046, 0.743, 19.716], [8.123, 6.028, 19.556], [6.406, 4.404, 22.205], [2.974, 7.244, 19.58], [9.905, 2.971, 23.733], [2.907, 0.528, 23.673], [8.159, 7.067, 23.307], [2.906, 2.968, 23.731], [4.717, 9.856, 18.154], [2.831, 1.912, 19.576], [1.159, 8.536, 21.909], [9.904, 5.778, 23.675], [2.91, 9.652, 22.206], [1.282, 10.032, 18.154], [9.887, 2.023, 20.091], [8.037, 7.492, 17.902], [8.123, 0.77, 16.25], [9.787, 6.444, 16.015], [5.519, 9.392, 14.482], [6.959, 2.086, 16.066], [8.434, 2.081, 18.014], [5.738, 4.921, 14.197], [3.427, 4.043, 12.898], [8.413, 6.649, 13.949], [4.466, 8.537, 9.449], [9.944, 7.57, 17.292], [8.409, 8.691, 11.353], [2.386, 7.48, 14.8], [4.95, 7.2, 17.728], [7.696, 10.209, 17.811]]}, "structure_after_r2SCAN": {"cell_angstrom": [10.5, 10.5, 29.0], "elements": "O O Si O O O O Si Si O O Si O O O Si O O Si Si Si O O Si O O O Si O O Si Si O O O O O Si Si O O O Si Si O O Si O O Si O O O O O O O O O Si O Si Si O O O O Si Si O O Si O Hf O Hf O Hf Hf O O Hf Hf O O O O Hf O O O O O O O Hf O Hf O Hf O Hf O O Hf O O Hf O O O Hf O Hf O O O O O Hf O O O Hf O O O O Hf Hf O Hf Hf Hf O O O Hf O O O O O Hf O O O Mo O Na O O Na O Na Na Mo Na Na O O", "tags": "01110100010100111001001000001100110001001010111011101010000110101111011111221112112122221122211211111212211122222222111112111212122112122221122211111111111111111", "positions_angstrom": [[2.293, 9.936, 7.24], [7.636, 0.556, 10.266], [4.841, 6.294, 16.696], [3.103, 5.347, 10.72], [10.026, 10.475, 7.445], [6.705, 7.994, 13.088], [7.614, 9.796, 6.136], [3.198, 8.731, 6.645], [0.568, 2.601, 8.713], [4.128, 1.336, 12.602], [9.346, 1.275, 5.348], [3.87, 10.49, 11.682], [1.461, 1.271, 8.721], [9.196, 4.045, 5.48], [5.823, 3.228, 12.093], [6.972, 6.36, 9.749], [4.467, 6.467, 12.709], [6.15, 9.936, 8.292], [1.002, 10.329, 8.139], [7.272, 4.003, 11.827], [3.392, 6.002, 7.522], [3.493, 7.612, 7.798], [7.589, 4.855, 13.101], [0.441, 7.893, 5.845], [5.853, 1.203, 6.33], [0.282, 7.858, 7.487], [1.754, 5.787, 7.588], [6.083, 5.442, 6.787], [5.81, 7.271, 10.649], [4.87, 0.179, 10.367], [0.398, 6.431, 8.297], [9.341, 2.633, 6.269], [8.271, 7.213, 9.733], [3.7, 2.868, 10.506], [2.081, 8.043, 5.573], [0.166, 2.857, 7.171], [4.703, 9.292, 6.164], [3.022, 4.114, 9.719], [6.062, 10.117, 6.675], [10.09, 9.16, 5.264], [4.144, 6.624, 15.346], [6.029, 2.026, 8.791], [3.186, 5.578, 12.298], [9.2, 10.286, 6.04], [0.74, 9.535, 9.506], [1.487, 3.748, 9.359], [0.791, 9.956, 11.062], [9.614, 5.577, 7.701], [10.021, 0.483, 11.385], [4.276, 2.873, 12.039], [9.71, 2.316, 9.546], [6.267, 6.156, 8.23], [6.139, 5.31, 16.644], [4.55, 5.86, 6.32], [2.245, 0.069, 11.501], [10.116, 6.56, 5.333], [7.469, 5.895, 6.014], [5.995, 3.833, 6.791], [8.076, 2.392, 7.248], [6.192, 0.577, 9.491], [4.508, 9.15, 12.372], [9.087, 5.544, 6.125], [8.921, 1.542, 10.721], [3.85, 4.76, 8.491], [2.758, 8.033, 10.649], [0.436, 8.525, 11.793], [7.058, 4.852, 10.434], [1.447, 7.33, 11.118], [6.465, 2.39, 7.273], [8.304, 2.703, 11.64], [0.613, 6.56, 9.898], [5.434, 7.691, 12.192], [3.031, 5.264, 20.12], [8.332, 1.269, 19.62], [4.763, 1.121, 21.7], [8.255, 2.382, 23.279], [10.134, 9.598, 16.43], [1.409, 6.51, 19.48], [1.349, 1.026, 16.372], [6.501, 3.534, 23.708], [10.071, 7.532, 19.205], [4.772, 1.434, 19.516], [10.001, 4.968, 22.177], [8.419, 5.126, 18.131], [4.762, 6.37, 21.695], [10.008, 1.092, 23.654], [1.252, 1.126, 21.696], [4.757, 7.63, 23.276], [7.568, 10.669, 15.047], [3.915, 5.494, 17.819], [10.01, 8.783, 23.706], [8.258, 9.098, 21.893], [4.76, 9.097, 21.888], [6.609, 10.408, 20.038], [6.474, 7.714, 19.849], [4.756, 2.382, 23.279], [6.374, 5.169, 19.742], [4.68, 6.452, 19.592], [9.883, 1.627, 15.723], [6.719, 3.802, 17.99], [3.012, 10.473, 20.009], [1.252, 2.383, 23.278], [1.761, 6.367, 12.51], [1.252, 3.85, 21.887], [1.254, 7.633, 23.273], [6.6, 2.43, 19.649], [0.894, 2.472, 17.935], [10.034, 3.92, 18.591], [6.512, 1.092, 23.651], [4.755, 3.844, 21.884], [3.004, 6.341, 23.639], [10.008, 10.22, 22.18], [8.251, 6.376, 21.696], [3.003, 4.963, 22.174], [8.252, 3.849, 21.889], [1.246, 6.374, 21.693], [1.397, 7.816, 17.624], [4.837, 2.929, 18.004], [1.239, 5.008, 18.123], [6.49, 9.136, 18.448], [2.616, 9.952, 16.138], [3.005, 8.78, 23.705], [2.674, 2.476, 16.226], [2.869, 3.602, 17.861], [10.023, 5.27, 20.114], [6.506, 6.341, 23.652], [9.945, 10.522, 20.04], [6.505, 8.782, 23.71], [2.961, 9.352, 18.13], [6.511, 10.216, 22.182], [8.263, 1.125, 21.698], [1.149, 1.286, 19.683], [8.227, 6.563, 19.524], [6.504, 4.967, 22.179], [3.081, 7.777, 19.502], [10.003, 3.534, 23.706], [3.005, 1.091, 23.647], [8.257, 7.63, 23.28], [3.004, 3.532, 23.704], [4.805, 10.357, 18.125], [2.93, 2.452, 19.535], [1.257, 9.1, 21.882], [10.002, 6.342, 23.649], [3.008, 10.216, 22.18], [1.356, 10.546, 18.138], [9.984, 2.569, 20.065], [8.145, 8.017, 17.872], [8.165, 1.288, 16.201], [9.851, 6.904, 15.991], [5.69, 9.694, 14.309], [7.017, 2.632, 16.045], [8.536, 2.599, 17.974], [5.628, 4.861, 14.278], [3.465, 4.05, 12.904], [8.264, 6.606, 14.144], [4.491, 8.514, 9.455], [10.043, 8.067, 17.238], [8.44, 8.615, 11.362], [2.312, 7.805, 14.956], [5.105, 7.679, 17.651], [7.788, 10.726, 17.75]]}, "run_times": ["melt and quench of 2 cells with the learned potential PET-MAD, 64 runs (161 atoms): 1,928 to 7,036 s each on 4 vCPUs (AMD EPYC, Intel Xeon).", "r²SCAN relaxation, 127 runs (161 atoms): 103 to 718 s each on 16 vCPUs (AMD EPYC, Intel Xeon).", "HSE06 single point, 4 runs (161 atoms): 745 to 790 s each on 16 vCPUs (AMD EPYC, Intel Xeon)."]}